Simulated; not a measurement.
{"film": "amorphous In–Zn oxide (In:Zn = 1:3)", "defect": "one added H", "method": "Plane-wave PAW DFT in VASP 6.6.1, with the potentials In_d, Ga_d_GW, Zn, O and H, at 450 eV, in a periodic amorphous cell of about 72 metal atoms, made self-consistent at the one k-point (¼, ¼, ¼). Each run begins with a rough one in PBEsol, which in a charged cell gives a BRMIX warning, as it starts from neutral atoms. Every run is a single point at a structure that r²SCAN relaxed in our DFT code, in a cell that a learned potential had quenched. A defect's structure is a minimum from a search about one site. It needn't be the lowest there, nor its charge the stable one. The cell has one defect for about 100 O, and a uniform background cancels any charge. Its O are matched to the perfect film's by the least movement, which also names any vacant site, and a distance from the defect is from the nearest of that site and its H. r²SCAN and LAK are meta-GGAs, and HSE06 is a screened hybrid. A shift is a core electron's binding energy, as XPS sees it, less its element's mean in the perfect cell. An initial-state shift has no hole, and is that of the depth of r²SCAN's 1s level, for the metals too. A shift with the hole comes from the cost in total energy of taking an electron from one atom's O 1s, In 3d, Ga 2p or Zn 2p shell and out of the cell, while the valence electrons relax, without spin, and the atoms and the other core electrons are held. That cost less the 1s level's depth is set against its mean over eight O, or two atoms of that metal, drawn at random from the perfect cell, and the difference is added to the initial-state shift. A defect's cell is aligned with the perfect one on the levels of the half of the atoms that lie furthest from the defect. The atoms described are any hydroxyl's O, the nearest metal to any H on metal and, where electrons are trapped, the nearby metal or pair of metals whose spheres gain most s electrons in r²SCAN. Beside an H, those must also match the metals that hold the electrons in our DFT code. If that leaves no O or no metal, the most changed one is added, which is that within 4 Å whose 1s level the defect moves most, up or down. In, Ga and Zn count as bonded to O within 2.65, 2.35 and 2.5 Å, and to H within 2.45, 2.2 and 2.25, and H to O within 1.3.", "film's_making": "The film is modelled by 7 cubic, periodic and stoichiometric cells of 153 atoms, with no surface and no hydrogen of their own. A learned potential cooled each from a melt, at 30 K/ps from 1,900 to 700 K, at no pressure. Most compositions were cooled more slowly, but those like this one then tend to crystallise. 3 more of this film's cells were dropped for beginning to crystallise. r²SCAN relaxed the cells to zero pressure, though a cube keeps a shear stress of about 1 GPa, and aged them: it put a vacancy (neutral, and +2) or a proton at each O, or a hydride beside each metal atom, relaxed, undid that and relaxed again, and kept any form that was over 0.04 eV lower with no O–O or metal–metal bond. A wider search can still find lower ones. A sputtered or ALD film isn't made so, and its structure may differ.", "known_errors": "An initial-state shift can have the wrong sign beside a defect: in our first 450 or so defects, r²SCAN's hole added 0.4 to 1.0 eV at a hydroxyl, and took 0.3 to 1.0 eV from a metal with trapped electrons, 0.2 ± 0.1 from a hydride's metal and 0.1 ± 0.2 from an O beside a vacancy. Beside a charged defect that was alone, with no free carriers, the shifts would be roughly 0.2 eV higher for each positive charge and lower for each negative one, which can be 100% of them, and that isn't added. The few drawn atoms leave the zero of the shifts with a hole unsure by about 0.04 eV, or 8% of a shift of 0.5 eV. In five defects' cells, a cutoff of 600 eV or four k-points moved r²SCAN's shifts by at most 0.01 eV, or 2% of their mean size. Between gases, such shifts were within about 5% of those of PySCF with all electrons, though each metal had only two or three gases. No larger cell was tried, and no second code has repeated a film.", "lab_check": "Against hydroxyls' measured O 1s shifts in eight crystalline hydroxides and oxyhydroxides, r²SCAN's were 14% (0.16 eV) off on average, mostly too small, which passes our bar of 25%. LAK's and HSE06's were 12% off. In amorphous InGaZnO₄, ZnGa₂O₄ and ZnAl₂O₄, seven separations of O 1s from a metal's line, less the same in that metal's own oxide, were 92% (0.23 eV) off in r²SCAN, which misses that bar, though the sources themselves scatter by 0.1 to 0.3 eV. The shifts of metal–metal bonds in GaSe and InSe had the right sign and were 33% too small, but are too few for a test. No shift at a vacancy or a hydride was checked.", "series": "XPS shifts: added H atoms in amorphous In–Zn oxide (In:Zn = 1:3)", "cell": {"name": "cell 4, site 77", "atoms_with_no_defect": "In18 Zn54 O81", "side_Å": 12.36, "film's_density_g/cm³": 6.03}, "charge": "−1", "hydrogen_is": "a hydroxyl", "atoms_within_4_Å_of_the_defect_or_described_below,_by_their_numbers_in_this_cell,_xyz_in_Å": "H 153: 0.00 0.00 0.00; O 125: 0.70 -0.04 0.69; O 131: -1.35 0.64 -0.73; Zn 20: -0.34 0.89 2.07; Zn 40: -1.29 -2.04 -0.34; Zn 55: -0.77 2.42 -0.19; O 137: -0.41 -1.66 -2.00; Zn 30: 2.70 0.33 -0.10; Zn 65: -1.26 0.05 -2.60; Zn 38: 1.51 -1.86 -1.67; Zn 71: 1.20 1.48 -2.41; O 74: 2.67 -1.63 -0.15; O 130: 0.23 2.73 1.53; O 75: 2.25 2.19 -1.01; Zn 24: 2.17 -0.67 2.44; Zn 66: -3.22 1.03 -0.51; O 149: -0.11 -3.46 0.42; O 120: 2.17 -0.22 -2.75; O 127: -2.18 1.32 2.50; In 7: -1.07 -2.56 2.30; Zn 33: 1.76 -3.05 0.88; O 77: 0.85 0.36 3.52; O 136: 3.08 1.00 1.72; O 86: -0.45 1.95 -3.25; O 97: 1.13 -2.47 2.69; Zn 50: 2.18 2.70 1.68", "about_this_form": ["In r²SCAN this form's highest filled level lies over the conduction edge or within 0.3 eV of it, so in a larger cell the band may take its electrons.", "Its H is bonded as at charge +1, and metals nearby trap the two further electrons. Except in Ga-rich films with no In, such forms nearly always lie over their site's form at +1 in HSE06, even with the Fermi level at the conduction edge.", "The film doesn't go back once this defect is undone, so its changes include a lasting rearrangement."], "atoms": [{"line": "O 1s of atom 125", "is": "a hydroxyl's O", "neighbours_(and_how_many_O_each_metal_has)": "Zn at 1.97 Å (4 O), Zn at 2.17 Å (5 O), Zn at 2.37 Å (5 O); H at 0.985 Å", "from_the_defect_Å": 0.98, "in_the_perfect_film": "Zn at 2.00 Å (5 O), Zn at 2.01 Å (4 O), Zn at 2.04 Å (5 O), In at 2.12 Å (5 O)", "moved_from_there_Å": 2.66, "initial-state_shift_in_r²SCAN_eV": -0.35, "of_which_the_change_from_the_perfect_film_eV": -0.13, "shift_with_the_hole_eV": {"r²SCAN": 0.16, "LAK": 0.25, "HSE06": 0.09}}, {"line": "In 3d of atom 7", "is": "a metal with a share of the trapped electrons", "neighbours": "O at 2.18, 2.21, 2.24 and 2.30 Å; nearest metal Zn at 2.70 Å", "from_the_defect_Å": 3.6, "in_the_perfect_film": "O at 2.09, 2.12, 2.13, 2.14 and 2.15 Å; nearest metal Zn at 2.96 Å", "moved_from_there_Å": 0.51, "s_electrons_gained_in_r²SCAN": 0.14, "initial-state_shift_in_r²SCAN_eV": 0.14, "of_which_the_change_from_the_perfect_film_eV": 0.42, "shift_with_the_hole_eV": {"r²SCAN": -0.59, "LAK": -0.62, "HSE06": -0.68}}], "other_atoms_within_4_Å": {"columns": "the atom (and its neighbours), its distance from the defect in Å, its initial-state shift in r²SCAN, and the change in that from the perfect film, in eV", "rows": ["O 131 (Zn3, was Zn4) 1.67 -0.31 0.07", "Zn 20 (4 O) 2.28 -0.23 0.04", "Zn 40 (3 O, was 5 O) 2.44 0.43 0.81", "Zn 55 (4 O) 2.54 0.03 0.16", "O 137 (InZn3) 2.63 0.07 0.26", "Zn 30 (5 O, was 4 O) 2.72 -0.42 -0.16", "Zn 65 (5 O) 2.89 -0.14 0.07", "Zn 38 (4 O) 2.91 0.09 0.12", "Zn 71 (3 O) 3.08 1.20 -0.01", "O 74 (Zn4) 3.13 -0.45 -0.15", "O 130 (Zn4) 3.14 -0.26 -0.08", "O 75 (InZn3) 3.30 0.14 -0.04", "Zn 24 (5 O) 3.33 -0.21 0.24", "Zn 66 (4 O) 3.42 -0.14 0.06", "O 149 (InZn3) 3.49 -0.46 0.10", "O 120 (In2Zn2) 3.51 0.38 -0.11", "O 127 (InZn3) 3.57 0.04 0.47", "Zn 33 (4 O) 3.63 -0.06 0.02", "O 77 (InZn3) 3.64 -0.04 -0.01", "O 136 (Zn4) 3.66 -0.21 0.07", "O 86 (InZn4, was InZn3) 3.82 0.41 -0.03", "O 97 (InZn3) 3.82 -0.26 0.12", "Zn 50 (4 O) 3.85 -0.35 0.02"]}, "initial-state_shifts_in_r²SCAN_of_the_cell's_80_O_other_than_a_hydroxyl's": {"mean_change_from_the_perfect_film_of_the_12_within_4_Å_eV": 0.06, "greatest_eV": {"here": 0.77, "at_the_same_sites_in_the_perfect_film": 0.7}, "number_over_+0.8_eV": {"here": 0, "at_the_same_sites_in_the_perfect_film": 0}}, "rough_addition_to_the_shifts_beside_the_defect_if_it_were_alone,_with_no_background_or_free_carriers,_as_a_point_charge_in_the_film's_calculated_static_permittivity_eV": -0.21, "mean_seconds_for_one_hole_on_16_vCPUs,_with_the_last_two_starting_from_r²SCAN's_orbitals": {"the start in PBEsol": 142, "r²SCAN": 270, "LAK": 430, "HSE06": 1550}, "run_times": ["r²SCAN ground state, with core levels and field gradients, in VASP, 2 runs (153 to 154 atoms): 269 to 417 s each on 16 vCPUs (AMD EPYC).", "single points with a core hole in r²SCAN, then LAK, then HSE06, in VASP, 2 runs (154 atoms): 1,945 to 2,839 s each on 16 vCPUs (Intel Xeon).", "LAK ground state, with core levels and field gradients, in VASP (154 atoms): 573 s on 16 vCPUs (AMD EPYC).", "HSE06 ground state, with core levels and field gradients, in VASP (154 atoms): 2,884 s on 16 vCPUs (AMD EPYC)."]}